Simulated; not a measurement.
{"formula": "V6O7F5", "space_group": "P1", "property": "refractive index and optical absorption", "method": {"name": "r²SCAN+U by independent particles, moved to HSE06's gap, without excitons, local fields, phonons or spin–orbit coupling", "program": "dft", "known_error": "We have no test on magnets, and in our tests on 54 other crystals with direct gaps over 1.2 eV, it missed the refractive index measured below the gap by 3% on average."}, "notes": ["HSE06 can hold up moments and open a false gap in a compound that is really a metal, as many with one d electron or a mixed valence are.", "The onsets share the error of HSE06's gap. In our tests on seven magnetic oxides of Ti or V, HSE06's gap was 0.9 to 2.2 eV wider than the measured one.", "Coordinates of k are in the reciprocal axes of the conventional cell.", "The remaining notes are on the crystal's structure and ground state.", "In our tests on oxides, the gap in r²SCAN with a U missed measured ones by 0.5 eV on average, and was about as often too wide as too narrow.", "r²SCAN+U can choose the wrong magnetic order, or give one to a crystal that really has none."], "caution": "Some of these results are doubtful; see the notes after them.", "values": {"refractive_index_at_long_wavelengths": 2.44, "electronic_permittivity": 5.98, "refractive_index_at_589_nm": 2.81, "refractive_index_at_589_nm_by_polarisation": {"at 34° from c": 2.58, "at 31° from a": 2.74, "at 51° from b": 3.12}, "birefringence_at_long_wavelengths": 0.428, "birefringence_at_589_nm": 0.536, "abbe_number": null, "onset_of_direct_absorption_at_1_per_μm_eV": 1.66, "onset_above_band_gap_eV": 0.11, "onset_of_direct_absorption_at_10_per_μm_eV": 1.76, "direct_absorption_at_589_nm_per_μm": 22, "efficiency_of_an_ideal_solar_cell_0.5_μm_thick_by_direct_absorption_percent": 27.3}, "structure": {"cell": {"a": 5.509, "b": 5.522, "c": 7.25, "alpha": 71.71, "beta": 72.5, "gamma": 72}, "sites": [["V", "1a", 0, 0, 0], ["V", "1a", 0.0015, 0.9331, 0.4779], ["V", "1a", 0.29, 0.35, 0.1663], ["V", "1a", 0.2903, 0.3089, 0.6768], ["V", "1a", 0.6447, 0.6581, 0.8332], ["V", "1a", 0.6515, 0.6458, 0.3212], ["O", "1a", 0.0793, 0.0862, 0.206], ["O", "1a", 0.2831, 0.6707, 0.4994], ["O", "1a", 0.3614, 0.9591, 0.8282], ["O", "1a", 0.5402, 0.5441, 0.1319], ["O", "1a", 0.7514, 0.7545, 0.5264], ["O", "1a", 0.9444, 0.3513, 0.8297], ["O", "1a", 0.9978, 0.6375, 0.1569], ["F", "1a", 0.1975, 0.2091, 0.4675], ["F", "1a", 0.403, 0.4282, 0.8658], ["F", "1a", 0.6045, 0.0263, 0.1562], ["F", "1a", 0.6842, 0.2693, 0.5039], ["F", "1a", 0.8943, 0.8878, 0.7863]], "relaxed_in": "r²SCAN+U (U = 1 eV on V)", "starting_structure": "a calculated one from the Materials Project"}, "ground_state": {"method": "r²SCAN+U", "program": "dft", "energy_above_hull_meV_per_atom": 28, "magnetic_order": "ferromagnetic"}, "notes_on_the_results": {"notes": ["Every transition is moved up by 1.15 eV, which makes the least direct gap 1.65 eV, as in HSE06. The band gap in HSE06 is 1.55 eV, and without phonons nothing is absorbed between the two.", "The transition across r²SCAN+U's least direct gap, at a point near k = (0.04, 0.14, 0.01), is weak: its Kane energy 2|p|²/m is 0.01 eV, as a mean over polarisations. No transition at that point up to 3.0 eV higher has a mean Kane energy of 1 eV.", "The polarisations' onsets lie close together: their spread, from where one reaches 1 per μm to where all do, is 0.04 eV.", "Up to 9 eV, the mean ε₂, smoothed by 0.1 eV, has a peak of 5.3 at 2.2 eV.", "Light of 589 nm lies above the direct gap, so the index there is the real part of a complex one, which we haven't tested and which can change fast with the wavelength. The mean index doesn't rise from 656 nm to 486, where it is 2.78 and 2.33, so it has no Abbe number.", "Sunlight (AM1.5G) offers 27.2 mA/cm² above the band gap of 1.55 eV, of which a film 500 nm thick on a mirror, with no reflection at its front, absorbs 23.7 by direct transitions. With only the radiative loss of a perfect absorber with that gap, a film's efficiency would be 27.3%. That is as uncertain as the absorption near the edge.", "The shift exceeds the gap that it corrects, so the strength of the absorption near the edge is uncertain. Where that absorption is strong, the index is uncertain too, even at long wavelengths. In a magnet one shift for all transitions is crude, and those within an ion's own shell, which colour many such crystals, are missing."]}, "run_times": {"this_property": ["HSE06 single point with band energies (18 atoms, 48 k-points, bands at 8 k-points, spin-polarised): 3.4 min on 16 vCPUs (Intel Xeon).", "r²SCAN+U single point with independent-particle optics (18 atoms, 224 k-points, 112-point k-mesh for the optics, 160 bands, k·p interpolation between the k-points, spin-polarised): 2.6 min on 16 vCPUs (Intel Xeon).", "r²SCAN+U single point with independent-particle optics (18 atoms, 224 k-points, 1 k-point for the optics, 51 empty bands, spin-polarised): 4.7 min on 16 vCPUs (Intel Xeon).", "Together these used 2.9 vCPU-hours."]}}